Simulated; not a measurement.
{"title": "HCl breaking the Si–Si back bond of (*Si)₂(*SiH)SiH, on Si(100)-(2×1), with one H on each dimer atom (strained by +2%)", "sort": "cleavage of a back bond", "process": "chemical etching, by neutral molecules or atoms in a vacuum, with no ions, light or solvent", "equation": "(*Si)₂(*SiH)SiH + HCl(g) → (*Si)(*SiH)SiHCl + *SiH", "notation": "A star marks an atom that is bound to the rest of the solid, a dot a dangling bond, and (g) one molecule or atom in the gas.", "surface": "Si(100)-(2×1), with one H on each dimer atom. The slab was stretched by 2% along both directions of its plane, and its held atoms kept their heights.", "molecules": ["HCl, hydrogen chloride"], "series": [{"series": "A molecule breaks one of a surface atom's bonds (the proton's relay: none; the surface: Si(100)-(2×1), with one H on each dimer atom; the site: 1; the bond: to *Si (a back bond); the atom's end groups: H; the atom's bonds to the solid: 3; the strain, in %: 2)", "what_changes": "the etchant", "here": "HCl"}, {"series": "A molecule breaks one of a surface atom's bonds (the etchant: HCl; the proton's relay: none; the surface: Si(100)-(2×1), with one H on each dimer atom; the site: 1; the atom's end groups: H; the atom's bonds to the solid: 3; the strain, in %: 2; the kind of bond: one to the solid)", "what_changes": "the bond", "here": "to *Si (a back bond)"}, {"series": "A molecule breaks one of a surface atom's bonds (the etchant: HCl; the proton's relay: none; the surface: Si(100)-(2×1), with one H on each dimer atom; the site: 1; the bond: to *Si (a back bond); the atom's end groups: H; the atom's bonds to the solid: 3)", "what_changes": "the strain, in %", "here": "2"}], "method": {"slab": "The slab was cut from the bulk crystal, with 7 atomic layers and an H-capped back. The lowest 2 layers and their H are held. For this record DFT relaxed all but the 32 held atoms of the slab's 80 (Si₅₆H₂₄), in a periodic cell of 11.09 by 11.09 Å at 90° (1.23 nm²) that is 25 Å high. The cell's sides and the held atoms' places were set beforehand, with our DFT code, another plane-wave PAW code.", "dft": "Plane-wave PAW DFT in VASP 6.6.1, with a cutoff of 500 eV, a 2×2 mesh of k-points shifted from Γ by 0.5 and 0.5 of a step, Gaussian smearing of 0.01 eV and a dipole correction. Each gas is one molecule in a box, at the same cutoff. The PAW datasets are VASP's Cl_h, H_GW and Si, whose projectors are applied in real space on slabs. Structures were converged on r²SCAN+rVV10's own forces, to 0.03 eV/Å unless a doubt says otherwise, by our optimiser, in which a learned potential only chooses the next point. Each energy is then a single point from a fresh start, with its total moment held at a whole number. Where a closed shell on a slab had orbitals that polarise easily, or a narrow gap, a start with opposed moments was tried too, and a triplet if that won, if the gap was narrow or, in r²SCAN+rVV10, if one atom had filled and empty levels close together. A molecule with a small gap was tried at other total moments. Other methods began from r²SCAN+rVV10's moments, and on a slab kept an open shell's total. The lowest state is given, and that search can miss a lower one. The values in HSE06-D3(BJ), rev-vdW-DF2 and RPBE are such single points on r²SCAN+rVV10's structures, and not those methods' own minima or saddles. RPBE has no dispersion term, so can put a state that dispersion binds, as it does a large adsorbed molecule, far too high. Short launches in RPBE start each run, seed its spins, and print the charges of r²SCAN+rVV10's orbitals, which they then hold still. Their energies and forces, of which VASP can warn, aren't used. HSE06's exact exchange is on VASP's coarser grid (PRECFOCK = Fast), which by an estimate puts about 1% of such cases off by 0.02 to 0.05 eV, or over 10% of a small value.", "search": "Paths were searched with the potential PET-MAD (PET-MAD-S 1.6, learned from r²SCAN without spin), with D3(BJ) added. From 2 choices of reacting atoms it relaxed 103 poses with the bonds half made, tried to climb from 9 of them to saddles, and drove the bonds from 10 other starts, and found 3 paths, repeats included. 3 of the lowest paths were then tried in DFT. The record gives one that runs downhill from the gas if there is one, and otherwise the lowest, preferring those without side reactions. Each saddle has a negative curvature in DFT, and was followed down on both sides. A lower path, or another reaction altogether, may exist. Any barrier between the gas and the path's start wasn't searched for in DFT. Beside those counts, a second search from 29 new starts, with another learned potential, offered DFT two further paths. The path that is given came from it. The lowest product was also sought by a second search, from new starts.", "clusters": "A value “on a cluster” is the slab's in HSE06-D3(BJ), plus the named method's less HSE06-D3(BJ)'s on H17ClSi9, which is cut from each structure around the reacting atoms, with H on its 12 cut bonds. A gas is its own cluster. Those runs are PySCF's, all-electron and scalar-relativistic (X2C), with density fitting and no counterpoise correction. The functionals are in x2c-TZVPPall with added diffuse functions, and the VV10 and rVV10 terms are evaluated on densities that were converged without them. CCSD(T) is on restricted Hartree–Fock orbitals in x2c-TZVPPall, with a frozen core, and without the empty natural orbitals that MP2 and HSE06 hardly fill. MP2 adds those orbitals and the step to x2c-QZVPPall with diffuse functions, without extrapolating. Whatever the cluster leaves out, such as most of a molecule's binding by dispersion, stays the hybrid's. As a test of the cut, the change from r²SCAN+rVV10 to HSE06-D3(BJ) in the barrier differs by 0.03 eV between cluster and slab, or 3% of that value. In six steps of deposition, ωB97M-V's values on a cluster lay a mean 0.07 eV (6%) from its values on the whole slab in our DFT code, mostly binding more, and 0.19 eV (25%) for one adsorption.", "zero_point_terms": "They are harmonic, from the vibrations of 12 atoms at and around the reacting bonds, with all the others held. DFT's are from central differences of 0.03 Å, which soften the turning of an X–H, so that a free H₂'s or HF's reads up to about 200i cm⁻¹. "}, "known_errors": ["Where 17 saddles from the same search were set against experiments, mostly for small molecules on silicon and metals, r²SCAN+rVV10's energy from the gas was off by 0.38 eV on average (70% of their mean size), and too low in 16. Against seven measured activation energies of eliminations from silanes, halodisilanes and germanes in the gas, r²SCAN+rVV10 with zero-point terms was off by 0.18 eV on average (8%), and missed our mark on the changes between like reactions (0.28 eV off, or about 100% of their mean size). On those molecules ωB97M-V (7%) and CCSD(T) (5%) met our marks. The highest step of one atom's removal didn't predict the measured activation energies of eight whole etches of Si and SiO₂, and missed our mark. Three of those, all by halogens or their atoms, had a stage for which no path to a stable product was found, and the other five were off by 0.8 eV on average (about 80%). These checks, and any counts of repeated searches, are from calculations in our DFT code, another code. The quickest 26 of 28 steps that were searched afresh in both codes had the same sort of outcome, though in one a search found only a part of the path. Their r²SCAN+rVV10 barriers and other energies differed by a mean 0.018 eV (under 2%), and by at most 0.05 eV but for two reaction energies (0.13 and 0.28 eV), whose searches probably found different products. The other 2 weren't compared.", "In a random 44 steps with a whole barrier, a harder search from another seed moved that by a mean 0.04 eV (3%), and lowered no highest saddle by over 0.05 eV, but in two it found only a barrier 0.3 or 0.5 eV (5 or 48%) higher. Of eight with a partial or stray path, it lowered one by 1.05 eV (75% of those barriers' mean). Of 11 with no barrier, it gave a saddle in one. ", "Energies are electronic ones, extrapolated to no smearing, with no zero-point, thermal or entropy terms and no spin–orbit coupling. They hold for this slab and coverage, and the slab's size wasn't varied for this case."], "doubts": ["This is the flat monohydride, whereas a wafer that was last cleaned in HF is rougher and richer in H."], "reacting_bonds": {"mechanism_searched": "The reacting Si atom gains Cl, and the Si atom from which it parts gains H.", "site_and_mechanism": "directly", "bonds_to_form": ["Si49–Cl81", "Si41–H82"], "bonds_to_break": ["Cl81–H82", "Si49–Si41"]}, "outcome": "One saddle was found on the path.", "values": [{"quantity": "barrier", "definition": "The energy of the saddle less that of the path's start.", "eV": {"r²SCAN+rVV10": 1.26, "CCSD(T) on a cluster": 1.51, "HSE06-D3(BJ)": 1.35, "rev-vdW-DF2": 1.15, "RPBE": 1.49, "ωB97M-V on a cluster": 1.41}, "agreement": "The slab's 3 methods with dispersion span 0.20 eV, or 16% of r²SCAN+rVV10's value.", "zero_point_term_to_add_eV": {"r²SCAN+rVV10": -0.05}}, {"quantity": "saddle's energy from the gas", "definition": "The energy of the saddle less that of the reactants apart. It's negative where the saddle lies below the gas's level.", "eV": {"r²SCAN+rVV10": 1.07, "CCSD(T) on a cluster": 1.32, "HSE06-D3(BJ)": 1.11, "rev-vdW-DF2": 0.94, "RPBE": 1.64, "ωB97M-V on a cluster": 1.2}, "agreement": "The slab's 3 methods with dispersion agree on the sign, and span 0.17 eV, or 16% of r²SCAN+rVV10's value. RPBE, without dispersion, has the same sign as r²SCAN+rVV10.", "zero_point_term_to_add_eV": {"r²SCAN+rVV10": -0.02}}, {"quantity": "reverse barrier", "definition": "The energy of the saddle less that of the path's end.", "eV": {"r²SCAN+rVV10": 1.38, "CCSD(T) on a cluster": 1.59, "HSE06-D3(BJ)": 1.4, "rev-vdW-DF2": 1.23, "RPBE": 1.51, "ωB97M-V on a cluster": 1.6}, "agreement": "The slab's 3 methods with dispersion span 0.17 eV, or 12% of r²SCAN+rVV10's value.", "zero_point_term_to_add_eV": {"r²SCAN+rVV10": -0.09}}, {"quantity": "largest rise", "definition": "Each method's own largest rise from one state to a later one, between the reactants and the products, among the states that it calculated. In r²SCAN+rVV10 it's from the path's start to the saddle.", "eV": {"r²SCAN+rVV10": 1.26, "CCSD(T) on a cluster": 1.51, "HSE06-D3(BJ)": 1.35, "rev-vdW-DF2": 1.15, "RPBE": 1.64, "ωB97M-V on a cluster": 1.41}, "agreement": "The slab's 3 methods with dispersion span 0.20 eV, or 16% of r²SCAN+rVV10's value.", "zero_point_term_to_add_eV": {"r²SCAN+rVV10": -0.05}}, {"quantity": "adsorption energy", "definition": "The energy of the path's start less that of the reactants apart. It's negative where the gas binds, before it reacts. Only places near the reacting sites were searched.", "eV": {"r²SCAN+rVV10": -0.2, "CCSD(T) on a cluster": -0.19, "HSE06-D3(BJ)": -0.24, "rev-vdW-DF2": -0.21, "RPBE": 0.15, "ωB97M-V on a cluster": -0.21}, "agreement": "The slab's 3 methods with dispersion agree on the sign, and span 0.04 eV, or 20% of r²SCAN+rVV10's value. RPBE, without dispersion, has the opposite sign to r²SCAN+rVV10.", "zero_point_term_to_add_eV": {"r²SCAN+rVV10": 0.03}}, {"quantity": "reaction energy", "definition": "The energy of the path's end less that of the reactants apart. It's negative where the step releases energy. The product is the minimum in which this path ends, and may not be the lowest.", "eV": {"r²SCAN+rVV10": -0.32, "CCSD(T) on a cluster": -0.27, "HSE06-D3(BJ)": -0.29, "rev-vdW-DF2": -0.28, "RPBE": 0.13, "ωB97M-V on a cluster": -0.39}, "agreement": "The slab's 3 methods with dispersion agree on the sign, and span 0.04 eV, or 12% of r²SCAN+rVV10's value. RPBE, without dispersion, has the opposite sign to r²SCAN+rVV10.", "zero_point_term_to_add_eV": {"r²SCAN+rVV10": 0.07}}], "rate_constants": {"about": "log₁₀ of rates in s⁻¹ over one saddle at one site, by harmonic transition-state theory. Each takes its method's energies, and r²SCAN+rVV10's quantum vibrations of the atoms that the zero-point terms cover, with those under 50 cm⁻¹ raised to that. The spread is that of the methods with dispersion. It isn't the whole error, since tunnelling, other paths, anharmonic motion and the other atoms' entropy are left out. None is given where a barrier is too low for the theory, or from a molecule that the method binds by under 3kT. They haven't been checked against measurements, and aren't rates of growth or etching.", "tables": [{"of": "From the gas over the saddle. It's for a free site and an ideal gas at 1 Torr, and holds while adsorbed molecules mostly desorb again. None is given where they would mostly fill the site.", "rates": [{"celsius": 25, "log10_per_second": {"r²SCAN+rVV10": -14.6, "CCSD(T) on a cluster": -18.8, "HSE06-D3(BJ)": -15.3, "rev-vdW-DF2": -12.5, "RPBE": -24.3, "ωB97M-V on a cluster": -16.9}, "spread_in_decades": 6.3}, {"celsius": 250, "log10_per_second": {"r²SCAN+rVV10": -7.0, "CCSD(T) on a cluster": -9.4, "HSE06-D3(BJ)": -7.4, "rev-vdW-DF2": -5.8, "RPBE": -12.5, "ωB97M-V on a cluster": -8.3}, "spread_in_decades": 3.6}, {"celsius": 600, "log10_per_second": {"r²SCAN+rVV10": -2.8, "CCSD(T) on a cluster": -4.2, "HSE06-D3(BJ)": -3.0, "rev-vdW-DF2": -2.1, "RPBE": -6.1, "ωB97M-V on a cluster": -3.6}, "spread_in_decades": 2.1}]}, {"of": "From the path's start over the saddle. The molecule can desorb instead, so this doesn't rank gases by how readily they react.", "rates": [{"celsius": 25, "log10_per_second": {"r²SCAN+rVV10": -8.4, "CCSD(T) on a cluster": -12.5, "HSE06-D3(BJ)": -9.8, "rev-vdW-DF2": -6.4, "RPBE": null, "ωB97M-V on a cluster": -10.9}, "spread_in_decades": 6.1}, {"celsius": 250, "log10_per_second": {"r²SCAN+rVV10": 0.4, "CCSD(T) on a cluster": -2.0, "HSE06-D3(BJ)": -0.5, "rev-vdW-DF2": 1.5, "RPBE": null, "ωB97M-V on a cluster": -1.1}, "spread_in_decades": 3.5}]}, {"of": "Backwards from the path's end over the saddle.", "rates": [{"celsius": 25, "log10_per_second": {"r²SCAN+rVV10": -9.2, "CCSD(T) on a cluster": -12.6, "HSE06-D3(BJ)": -9.5, "rev-vdW-DF2": -6.6, "RPBE": -11.4, "ωB97M-V on a cluster": -12.8}, "spread_in_decades": 6.2}, {"celsius": 250, "log10_per_second": {"r²SCAN+rVV10": 0.4, "CCSD(T) on a cluster": -1.6, "HSE06-D3(BJ)": 0.2, "rev-vdW-DF2": 1.9, "RPBE": -0.8, "ωB97M-V on a cluster": -1.6}, "spread_in_decades": 3.5}, {"celsius": 600, "log10_per_second": {"r²SCAN+rVV10": 5.6, "CCSD(T) on a cluster": 4.4, "HSE06-D3(BJ)": 5.5, "rev-vdW-DF2": 6.5, "RPBE": 4.8, "ωB97M-V on a cluster": 4.3}, "spread_in_decades": 2.2}]}]}, "notes": ["A separate search over sites and conformers found no product of this equation alone that lies more than 0.05 eV below this path's."], "states": {"about": "All of these are r²SCAN+rVV10's, unless a key names another method. An atom's number is its place in the cell, and a bonded neighbour is any atom within about 1.3 times the sum of the covalent radii, which at a saddle can be a mere contact. Energies count from the surface before the step, with any arriving gas far away. An imaginary wavenumber is from DFT's curvature along a direction that the optimiser's model gave, so its size is roughly a lower limit. Stiff vibrations are the harmonic ones above 1300 cm⁻¹, of the atoms around the reacting bonds alone. A slab's gap and edges are those of the whole thin slab at its k-points, surface states and underside included, so they aren't the material's own. Those points omit Γ, so they can overstate even the slab's gap, and serve only to compare states. Where a molecule has no bound empty level, its LUMO is a state of its box. The dipole is the whole cell's, and is positive where its positive end is on top. Bader's charges are left out where their basins were doubtful, and on a slab with covalent bonds between like atoms, where their signs can mislead. Hirshfeld's are on another scale, and are usually several times smaller. ", "in_order": [{"state": "the surface before the step", "is": "a minimum", "lengths_Å": {"Si49–Si41": 2.38}, "stiff_vibrations_per_cm": [2151, 2154, 2159], "bonded_neighbours_Å": {"Si41": "Si37 2.36, Si50 2.38, Si49 2.38, Si34 2.41", "Si49": "H73 1.49, Si48 2.38, Si41 2.38, Si52 2.42"}, "hirshfeld_charges_e": {"Si41": 0.0, "Si49": 0.07}, "gap_eV": {"r²SCAN+rVV10": 1.65, "HSE06-D3(BJ)": 2.08}, "band_edges_from_the_vacuum_eV": {"r²SCAN+rVV10": {"highest_filled": -5.44, "lowest_empty": -3.79}, "HSE06-D3(BJ)": {"highest_filled": -5.67, "lowest_empty": -3.59}}, "dipole_e_Å": 0.04}, {"state": "the arriving gas", "is": "a molecule of HCl", "lengths_Å": {"Cl81–H82": 1.28}, "stiff_vibrations_per_cm": [2979], "bonded_neighbours_Å": {"Cl81": "H82 1.28", "H82": "Cl81 1.28"}, "hirshfeld_charges_e": {"Cl81": -0.11, "H82": 0.11}, "homo_lumo_gap_eV": {"r²SCAN+rVV10": 7.79, "HSE06-D3(BJ)": 8.3}}, {"state": "the path's start", "is": "a minimum", "energy_eV": -0.2, "lengths_Å": {"Si49–Cl81": 4.04, "Si41–H82": 3.38, "Cl81–H82": 1.29, "Si49–Si41": 2.38}, "stiff_vibrations_per_cm": [2082, 2156, 2173, 2800], "bonded_neighbours_Å": {"Si41": "Si37 2.37, Si49 2.38, Si50 2.38, Si34 2.41", "Si49": "H73 1.50, Si48 2.38, Si41 2.38, Si52 2.41", "Cl81": "H82 1.29", "H82": "Cl81 1.29"}, "hirshfeld_charges_e": {"Si41": -0.01, "Si49": 0.07, "Cl81": -0.05, "H82": 0.09}, "gap_eV": {"r²SCAN+rVV10": 1.64, "HSE06-D3(BJ)": 2.08}, "dipole_e_Å": -0.02}, {"state": "the saddle", "is": "a saddle", "energy_eV": 1.07, "lengths_Å": {"Si49–Cl81": 2.98, "Si41–H82": 1.69, "Cl81–H82": 1.93, "Si49–Si41": 2.76}, "angles_deg": {"H82–Cl81–Si49": 32, "Si41–Si49–Cl81": 73, "Cl81–H82–Si41": 140, "Si49–Si41–H82": 36}, "imaginary_wavenumber_per_cm": 428, "stiff_vibrations_per_cm": [1455, 2153, 2171, 2208], "bonded_neighbours_Å": {"Si41": "H82 1.69, Si37 2.36, Si50 2.36, Si34 2.42, Si49 2.76", "Si49": "H73 1.48, H82 1.70, Si48 2.36, Si52 2.39, Si41 2.76", "Cl81": "none", "H82": "Si41 1.69, Si49 1.70"}, "hirshfeld_charges_e": {"Si41": 0.08, "Si49": 0.15, "Cl81": -0.22, "H82": -0.04}, "gap_eV": {"r²SCAN+rVV10": 1.59, "HSE06-D3(BJ)": 2.02}, "dipole_e_Å": -0.18}, {"state": "the path's end", "is": "a minimum", "energy_eV": -0.32, "lengths_Å": {"Si49–Cl81": 2.08, "Si41–H82": 1.48, "Cl81–H82": 2.6, "Si49–Si41": 3.72}, "stiff_vibrations_per_cm": [2123, 2148, 2169, 2198], "bonded_neighbours_Å": {"Si41": "H82 1.48, Si37 2.35, Si50 2.36, Si34 2.37", "Si49": "H73 1.50, Cl81 2.08, Si52 2.39, Si48 2.41", "Cl81": "Si49 2.08", "H82": "Si41 1.48"}, "hirshfeld_charges_e": {"Si41": 0.05, "Si49": 0.16, "Cl81": -0.1, "H82": -0.09}, "gap_eV": {"r²SCAN+rVV10": 1.75, "HSE06-D3(BJ)": 2.18}, "dipole_e_Å": -0.11}]}, "structures": {"about": "Positions in Å of the reacting groups and the atoms that hold them, with the vacuum along +z. The minima and saddles are r²SCAN+rVV10's. The slab is periodic in its plane, so two bonded atoms may be printed a cell apart.", "the path's start": "Si34 2.77 8.32 12.44; Si37 5.54 5.55 12.15; Si41 4.25 6.85 13.64; Si48 1.47 4.07 13.63; Si49 3.32 5.00 14.80; Si50 6.09 7.78 14.83; Si52 5.03 3.29 14.82; H73 2.96 5.32 16.22; Cl81 2.79 8.37 16.96; H82 2.92 7.10 16.74", "the saddle": "Si34 2.74 8.35 12.44; Si37 5.55 5.50 12.16; Si41 4.33 6.93 13.59; Si48 1.47 4.04 13.63; Si49 3.30 4.76 14.93; Si50 6.13 7.82 14.84; Si52 5.13 3.22 14.76; H73 3.12 4.91 16.40; Cl81 1.59 7.10 15.59; H82 3.19 6.44 14.73", "the path's end": "Si34 2.77 8.39 12.35; Si37 5.53 5.54 12.15; Si41 4.29 7.00 13.52; Si48 1.45 3.99 13.75; Si49 3.06 4.14 15.54; Si50 6.08 7.82 14.82; Si52 5.13 3.13 14.91; H73 2.59 3.04 16.44; Cl81 3.06 5.74 16.86; H82 3.42 6.11 14.32"}, "run_times": ["search for the step's paths with the learned potential PET-MAD and D3(BJ) (82 atoms): 1,158 s on 16 vCPUs (AMD EPYC).", "starts for a second search with the learned potential PET-MAD and D3(BJ) (82 atoms): 255 s on 8 vCPUs (AMD EPYC).", "searches for saddles and their ends with a learned potential, and not DFT (82 atoms): 42 s on one shared H100.", "single points on a second search's paths with the learned potential PET-MAD and D3(BJ) (82 atoms): 37 s on 4 vCPUs (Intel Xeon).", "search for the lowest product with the learned potential PET-MAD and D3(BJ) (82 atoms): 175 s on 16 vCPUs (AMD EPYC).", "first guesses at the step's saddles with the learned potential PET-MAD and D3(BJ) (82 atoms): 201 s on 16 vCPUs (AMD EPYC).", "relaxations with a learned potential, and not DFT (82 atoms): 28 s on one shared H100.", "checks of the proposed structures with the learned potential PET-MAD and D3(BJ) (82 atoms): 20 s on 8 vCPUs (AMD EPYC).", "single points of a molecule or a capped cluster in HSE06-D3(BJ), ωB97M-V, r²SCAN+rVV10, in a triple-zeta basis, in PySCF, 2 runs (2 to 25 atoms): 6 to 279 s each on 8 vCPUs (AMD EPYC).", "CCSD(T) of a molecule or a capped cluster in a triple-zeta basis, with MP2 in a quadruple-zeta one, in PySCF, 4 runs (25 to 27 atoms): 1,128 to 2,804 s each on 16 vCPUs (AMD EPYC).", "CCSD(T) of a molecule or a capped cluster in a triple-zeta basis, with MP2 in a quadruple-zeta one, in PySCF (2 atoms): 8 s on 8 vCPUs (AMD EPYC).", "single points of a molecule or a capped cluster in HSE06-D3(BJ), ωB97M-V, r²SCAN+rVV10, in a triple-zeta basis, in PySCF, 3 runs (27 atoms): 220 to 274 s each on 16 vCPUs (AMD EPYC)."]}